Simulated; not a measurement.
{"formula": "YSbF8", "space_group": "P2_1/m", "property": "large polarons", "method": {"name": "r²SCAN, by Fröhlich's model and Feynman's solution of it, from the band masses, the Born charges and the vibrations at Γ", "program": "dft", "known_error": "In our tests on six simple semiconductors and halides, the electrons' coupling lay within 20% of the value that follows from measurements in five (listed by Devreese, arXiv:cond-mat/0004497) and was half of it in CuCl (whose measured phonon we took from memory), and holes, edges of d or f bands and compounds of Pb, Bi or Po weren't tested."}, "notes": ["Spin–orbit coupling is left out. Where an edge is made of the levels of Sb, other than s levels, it can change that carrier's mass severalfold, and the other values change with the mass.", "Masses are in electron masses, at the polar phonons' energy from each band edge, and α is the Fröhlich coupling. The model leaves out short-range forces, which can trap a carrier whatever its α.", "The remaining notes are on the crystal's structure and ground state.", "The gap of a halide in r²SCAN is typically 25 to 35% too narrow, by our tests."], "structure": {"cell": {"a": 6.247, "b": 6.484, "c": 6.937, "beta": 105.78}, "sites": [["Y", "2e", 0.0824, 0.25, 0.4239], ["Sb", "2e", 0.698, 0.25, 0.8095], ["F", "2e", 0.459, 0.25, 0.9197], ["F", "2e", 0.4968, 0.25, 0.5494], ["F", "2e", 0.887, 0.25, 0.0783], ["F", "2e", 0.9689, 0.25, 0.733], ["F", "4f", 0.1949, 0.5294, 0.5999], ["F", "4f", 0.2749, 0.0414, 0.2087]], "relaxed_in": "r²SCAN", "starting_structure": "a guess, made by putting other elements into another crystal's structure, and relaxing or resizing it with learned potentials"}, "values": {"electron_frohlich_coupling": 4.74, "electron_polaron_binding_meV": 237, "electron_polaron_mass_m_e": 3.3, "hole_frohlich_coupling": 19.3, "hole_polaron_binding_meV": null, "hole_polaron_mass_m_e": null, "mean_longitudinal_polar_phonon_meV": 47}, "ground_state": {"method": "r²SCAN", "program": "dft", "energy_above_hull_meV_per_atom": 0, "magnetic_order": "none"}, "notes_on_the_results": {"notes": ["ε∞ is 2.23 and ε₀ is 6.01, and 1/ε∞ − 1/ε₀, as a mean over directions, is 0.280. The longitudinal polar modes that screen most lie between 24 and 83 meV. One mean stands for them only roughly.", "Electrons, at Γ: the conductivity mass is 0.93, and α uses ⟨√m⟩² = 0.92. Summed over the polar modes, α is 4.74, and with a mean phonon of 47 meV the length √(ħ/2mω) is 9.4 Å. The polaron is bound by 237 meV, and its mass is 3.3.", "Holes, at Γ: the conductivity mass is 13, and α uses ⟨√m⟩² = 15. Summed over the polar modes, α is 19.29, and with a mean phonon of 47 meV the length √(ħ/2mω) is 2.3 Å. The polaron is bound by 1970 meV, and its mass is 57000. With the band's anisotropy, the coupling adds to the polaron's mass, to first order, as α = 27.94 would in a round band. By direction and band, the masses run from about 3.1 to 70 or more, so one mass stands for them only roughly. The polaron's binding and mass count as no value, since so strongly coupled a carrier may well trap itself and hop, which a large polaron's model doesn't describe. Many carriers would lie further from the edge than the band was followed, so the conductivity mass and the polaron's mass are rough.", "Each band within 0.12 eV of an edge is calculated out to 0.4 Å⁻¹ from it, and interpolated smoothly between the calculated directions. The conductivity mass is from the carriers' mean squared speed in those bands, by Boltzmann's weights. Their kT is set to two fifths of the phonons' energy, so that a parabolic band's current would be carried at that energy.", "For the coupling and the range of masses, a band is taken as a parabola in each direction, which understates α and the polaron's mass where it flattens further out. Where it doesn't reach the phonons' energy, the parabola is fitted where it comes nearest to that, and is rough. In the coupling, a split-off band counts by its Boltzmann factor at 300 K, or is left out if it's over 0.04 eV away and flat in some direction. A polaron's mass is the conductivity mass times the factor that Feynman's whole solution gives for the ellipsoid that best fits its band."]}, "run_times": {"this_property": ["r²SCAN DFPT Γ-point phonons, permittivity and Born charges with their ground state (20 atoms, 36 k-points, further k-points of its own for the field's response): 24 s on 16 vCPUs (AMD EPYC).", "r²SCAN single point with band energies (20 atoms, 36 k-points, bands at 105 k-points): 18 s on 16 vCPUs (Intel Xeon).", "Together these used 11 vCPU-minutes."]}}